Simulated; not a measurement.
{"formula": "Ba3SrCa2S6", "space_group": "C2/m", "property": "Bader charges", "method": {"name": "r²SCAN+rVV10, with Bader's analysis of the density", "program": "our DFT code", "known_error": "In our tests on over 100 crystals, our DFT code's and VASP's mean charges of an element differed by 0.01 e in the median, and by about 0.3 e at most, in perchlorates, where our DFT code's match a calculation with all the electrons."}, "notes": ["A Bader charge is not an oxidation state: in a salt it's usually smaller, and in an alloy it also counts how the atoms share the space.", "Our own script averages the atoms' charges, and gives any maximum of the density on a bond between two like atoms of a non-metal or metalloid to those atoms.", "The remaining notes are on the crystal's structure and ground state.", "The gap in r²SCAN+rVV10 is typically 20 to 30% too narrow, by our tests."], "values": {"mean_charges_e": {"Ba": 1.44, "Sr": 1.52, "Ca": 1.54, "S": -1.49}, "mean_basin_volumes_Å3": {"Ba": 26.6, "Sr": 18.9, "Ca": 14.2, "S": 35.3}}, "structure": {"cell": {"a": 7.446, "b": 12.893, "c": 7.492, "beta": 109.36}, "sites": [["Ba", "2a", 0, 0, 0], ["Ba", "4g", 0, 0.3343, 0], ["Sr", "2d", 0, 0.5, 0.5], ["Ca", "4h", 0, 0.167, 0.5], ["S", "4i", 0.2341, 0, 0.726], ["S", "8j", 0.2463, 0.3293, 0.727]], "relaxed_in": "r²SCAN+rVV10", "starting_structure": "a calculated one from the Alexandria database"}, "ground_state": {"method": "r²SCAN+rVV10", "program": "our DFT code", "energy_above_hull_meV_per_atom": 43, "magnetic_order": "none"}, "run_times": {"this_property": ["Our DFT code, r²SCAN+rVV10 single point with Bader charges (12 atoms, 5×5×5 k-mesh): 9 s on 16 vCPUs (AMD EPYC)."]}}